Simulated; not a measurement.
{"formula": "Zr5Zn3", "space_group": "Cmmm", "property": "optical response and colour of a metal", "method": {"name": "r²SCAN", "program": "dft", "known_error": "In our tests on 21 metals, its reflectance near 633 nm missed the measured one by 4 percentage points in the median, but by 19 to 28 in copper, TiN and AuAl₂, and in an earlier test by 38 in VN."}, "notes": ["The spectrum is that of independent particles, without local fields or spin–orbit coupling. The free electrons' damping isn't calculated, but taken as 0.1 eV. The transitions between bands are smeared by 0.1 eV, and their lifetimes, which would smooth peaks and dips, are left out.", "A reflectance is a flat surface's at normal incidence, and the colour is that of its mirror reflection in daylight. They and ε are means over polarisations. The film is free-standing and has that mean ε, and the sunlight is AM1.5G. The sphere is far smaller than the wavelength, and a value for a range is a mean over photon energy.", "The lowest plasmon is taken as the first energy at which ε₁ rises through zero with an ε₂ under 2, or under 5 if that zero is sharp. The strongest peak of energy loss can lie far higher. Over 8 eV ε₁ often grazes zero, so the plasmon can be many eV wide, and another zero could have counted. Its energy hasn't been tested against measurement."], "caution": "The crystal's structure or ground state is in some doubt; see the notes after the results.", "structure": {"cell": {"a": 7.634, "b": 9.058, "c": 4.544}, "sites": [["Zr", "2a", 0, 0, 0], ["Zr", "4e", 0.25, 0.25, 0], ["Zr", "4h", 0.2734, 0, 0.5], ["Zn", "2b", 0.5, 0, 0], ["Zn", "4j", 0, 0.2298, 0.5]], "relaxed_in": "r²SCAN", "starting_structure": "a calculated one from the Alexandria database"}, "values": {"unscreened_plasma_energy_of_free_electrons_eV": 2.96, "least_unscreened_plasma_energy_over_polarisations_eV": 2.53, "polarisation_of_plasmon_and_onset": "along b", "lowest_plasmon_eV": 15.11, "interband_onset_eV": null, "reflectance_percent": {"450 nm": 51, "550 nm": 56, "633 nm": 61, "650 nm": 61}, "permittivity_at_633_nm": {"ε1": -6.0, "ε2": 22}, "interband_ε2": {"0.5 eV": 77, "0.75 eV": 58, "1 eV": 47, "1.25 eV": 40, "1.5 eV": 31, "2 eV": 21, "3 eV": 14, "5 eV": 6.8}, "plasmonic_quality_−ε1/ε2_at_633_nm": 0.28, "colour_CIELAB": {"L*": 80, "a*": 1, "b*": 5, "C*": 5}, "sunlight_absorbed_by_an_opaque_piece_percent": 39, "daylight_through_a_10_nm_film_percent": 24, "width_of_hyperbolic_range_eV": 0.0, "absorption_of_a_small_sphere_in_water_um2_per_um3": {"400 to 700 nm": 16, "700 to 1350 nm": 4.2}, "mean_interband_ε2_from_800_to_2500_nm": 48}, "ground_state": {"method": "r²SCAN", "program": "dft", "energy_above_hull_meV_per_atom": 89, "magnetic_order": "none"}, "notes_on_the_results": {"notes": ["The free electrons' plasma energy is 2.96 eV (2.9 along a, 3.3 along b and 2.5 along c). The plasmon is given for light polarised along b, where the crystal conducts best. That polarisation's ε₁ first rises through zero at 5.59 eV, but with an ε₂ of 6.2 that is too damped to count as a plasmon. The lowest zero that is sharp, or has little loss, is the plasmon at 15.11 eV.", "Up to 8 eV, the mean ε₂ of the transitions between bands has a local peak of 7.4 at 7.0 eV. For light polarised along b, the ε₂ of the transitions between bands is already over 1 at 0.3 eV, the lowest energy that is looked at, so no onset is given. A clear window, in which it stays under 1 just above the plasmon, is looked for only where the plasmon lies under 5 eV.", "At 633 nm, depending on the polarisation, it reflects 64% along a, 60% along b and 58% along c, a contrast of 6 points.", "The absorption of a small sphere of it in water has no strong, clear peak between 0.5 and 5 eV, but rises to 75 μm² per μm³ by 5 eV. The sphere's plasmon needs ε₁ near −3.5 and a small ε₂.", "From 0.60 eV to 0.87 eV, ε₁ is negative for one polarisation and positive for another, and that is the widest of several such stretches. But to count as hyperbolic it has to be larger in size than ε₂ in both, and no such range is 0.05 eV wide. Within that stretch it comes nearest at 0.72 eV, where ε is 5.0 + 60i along a, −7.5 + 64i along b and −3.7 + 62i along c.", "The remaining notes are on the crystal's structure and ground state.", "Another structure of this formula, one from Alexandria in space group P4/mmm, lies 76 meV per atom below the crystal."]}, "run_times": {"this_property": ["r²SCAN single point with independent-particle optics (8 atoms, 360 k-points, 180-point k-mesh for the optics, 120 bands, k·p interpolation between the k-points): 83 s on 4 vCPUs (Intel Xeon)."]}}